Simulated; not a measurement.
{"defect": "B in place of Si", "passivant": "H", "place": "7.5 Å into the Si from interface 1, the (001) interface of Si₀.₇₅Ge₀.₂₅ under Si", "stack": "Si₀.₇₅Ge₀.₂₅ on Si(001)", "series": ["H beside B on the Si site of Si in a stack of Si₀.₇₅Ge₀.₂₅ on Si(001), by its depth at interface 1, the (001) interface of Si₀.₇₅Ge₀.₂₅ under Si"], "model": "The clean cell has 240 atoms and is 12.2 × 12.2 Å in the plane. It repeats 17 Å of Si₀.₇₅Ge₀.₂₅ and 16 Å of Si, with no vacuum. The cell is a coherent (001) superlattice of 17 Å of Si₀.₇₅Ge₀.₂₅ and 16 Å of Si, with Si's r²SCAN lattice constant in the plane (a = 5.444 Å). The Si₀.₇₅Ge₀.₂₅ is compressed by 0.9%. The alloy is quasi-random, with nearly its mean composition in each plane, and its band edges are those of a small cell that was chosen to match larger random ones'. It was built from the ideal lattices, and r²SCAN relaxed its atoms and, with the alloy ordered, its period.", "method": "Plane-wave PAW DFT in our DFT code, with waves that fade out about a cutoff of 510 eV and end at 561, the one k-point (¼, ¼, ¼) and 0.01 eV of Gaussian smearing. The meta-GGA r²SCAN and the screened hybrid HSE06 each relaxed all the atoms, at a fixed lattice. The learned potential PET-MAD, which knows no charge, relaxed 46 starts of the bare defect and 74 with the passivant, and proposed their forms. Rough neutral single points, and then the relaxed states' orbitals, suggested which charges could be stable with the Fermi level between about -0.3 and 1.1 eV on HSE06's scale below. No charge past ±4 was tried, nor past ±2 in a cell that differs from the clean one only by an O atom or an added H. r²SCAN relaxed the likeliest forms, and any that were built by rule, with the charge +1, 0 or −1 when bare and 0, −1 or −2 with the passivant. In each charge that the bare defect or the passivated one held, it also relaxed any new form among the lowest two that another learned potential found from those forms and 32 or more distortions. For the bare and the passivated defect that search had two rounds, whose starts and forms are counted together, repeats included. The second had more and other distortions, and handed up to twice as many forms to r²SCAN. HSE06 relaxed the lowest of them, and further starts. Each charge's lowest state was then solved again with a free spin and a search for lower electronic states. A charge counts only if it stays at the defect, and its periodic images are removed by this study's own solution of Komsa and Pasquarello's model for layered dielectrics. The single points are only of the charges that HSE06 holds. So small a cell can't show a shallow level. A layer's band edges are calculated apart, in the same functional on a k-mesh, and lined up by the potential at its inner atoms. They are the bulk material's, and lack a thin layer's confinement, though a monolayer's are those of the lone sheet. A crystal's have r²SCAN's shift from spin–orbit coupling, which nothing else has, and a glass's lie in the tails of its bands. No energy has vibrations or temperature.", "known_errors": "Against 10 measured activation energies of H₂'s reaction with dangling bonds and of the H's loss, with zero-point terms, HSE06 was 0.35 eV off on average (16% of their size). That missed our marks, but beat predicting no change between like cases. The others' mean misses were: HISS 0.36 eV (17%), r²SCAN 0.39 eV (18%). At the Si and Ge of a channel, its barriers counted from H₂ in the gas were on average 0.33 eV too low (21%), and its energies to free an H atom 0.48 eV too high (18%). Some of the measured barriers count from H₂ dissolved in the oxide, which could move that first error by 0.1 eV (6%) either way. Those are all in Si, SiGe, SiC or SiO₂, and no other material's, passivant's or step's energy was checked. r²SCAN's anharmonic X–H stretches were on average 2.6% from 12 measured ones, some of them on free surfaces. That failed our check, as it did no better between like cases than predicting no change. Against 10 measured levels of dangling bonds at Si and SiC under SiO₂, HSE06 was 0.58 eV off on average (28% of the gap). That failed our check, as it did no better between like cases than predicting no change. On Si its +1/0 levels were on average 0.31 eV too low (28%), and its 0/−1 levels 0.13 eV too high (12%). On SiC those of a C adatom over a second-layer C, which may not be the measured centre, were 2.01 eV too high (62%). Against 46 measured levels of main-group defects in bulk crystals, placed in the middle of such stacks' channels, HSE06 gave a value for 43, and was 0.13 eV off on average (7% of the gap). That missed our marks, but beat predicting no change between like cases. Against 24 measured levels of transition metals placed likewise, HSE06 was 0.18 eV off on average (13% of the gap). That passed our check. Against 7 measured valence offsets of heterojunctions, HSE06 was 0.12 eV off on average (23% of their size). That missed our marks, but beat predicting no change between like cases. HSE06's isotropic hyperfine couplings were a median of 22% from 9 measured ones. That missed our marks, but beat predicting no change between like cases. This stack's HSE06 barrier for holes from Si₀.₇₅Ge₀.₂₅ into Si, as a mean over its interfaces, is 0.04 eV (21%) over the median of 4 laboratories' measurements. A 4×4 k-mesh moved r²SCAN's formation energies of seven defects by up to 0.03 eV (about 1%) in a stack on Si that is 12 Å wide, and a Si vacancy's by 0.18 eV (about 5%) in one of 11 Å. The search for forms had one round unless the method says two, and it can miss a lower one, above all in a glass. After one round, a harder search put some charge over 0.1 eV lower in r²SCAN in 18 of 70 random defects, by 0.55 eV on average (19% of those formation energies) and up to 1.3. After two, a third round did so in 8 of 50 others, by 0.47 eV on average (23% of those formation energies) and up to 1.0. A state with fewer than two unpaired electrons had our DFT code's light search for lower electronic states, and its standard one lowered none of 180 such states. In 139 defects, VASP's r²SCAN levels on the same structures differed by 0.02 eV on average (0.8% of the first layer's HSE06 gap). In 73 cases drawn at random, a wider search from another seed found a passivated form over 0.1 eV lower in r²SCAN for 21, by up to 3.44 eV (74% of its binding energy). In 69 cases, VASP's r²SCAN binding energy on the same structures differed by 0.03 eV on average (0.5%).", "notes": ["In HSE06's charge −1 and −2 the passivant isn't bonded to B241, as it is in the rest. A level between the two sorts moves the passivant, which may have a barrier.", "The lone interstitial: In HSE06's charge +1 it brings the new bonds Si188–H241 and Si199–H241. In HSE06's charge −1 it brings the new bond Si199–H241.", "Bare: Other charges were tried only in r²SCAN, which gave none that HSE06 took up. This cell can't show a shallow level.", "With the passivant: At a level outside the gap of Si₀.₇₅Ge₀.₂₅, one of the two charges would in time give its carrier to those bands. It stays at the defect here, since this thin cell's gap is wider or its own atoms hold it."], "conventions": "Edges, levels and orbitals count from each functional's own valence edge of Si₀.₇₅Ge₀.₂₅, where that layer comes nearest to the bare defect, though a lone interstitial inside that layer counts from the edge at its own place. A built-in field makes that edge vary with depth, which moves any energy that changes the charge. A binding energy is what it takes to remove the passivant, and a reaction energy is negative where passivation gives energy off. An energy at an edge or at mid-gap has the Fermi level there in Si₀.₇₅Ge₀.₂₅, and each defect in its lowest held charge. Atoms keep their numbers in the clean stack, added ones follow those, and z runs across the layers. Each near atom is at its periodic image nearest the defect, so a bond may cross the cell's edge. An IAO charge is an atom's charge in our DFT code's intrinsic atomic orbitals.", "band_edges_eV": {"HSE06": {"Si₀.₇₅Ge₀.₂₅": {"valence": 0.0, "conduction": 0.91}, "Si": {"valence": -0.26, "conduction": 0.86}}, "HISS": {"Si₀.₇₅Ge₀.₂₅": {"valence": 0.0, "conduction": 1.17}, "Si": {"valence": -0.28, "conduction": 1.12}}, "TASK": {"Si₀.₇₅Ge₀.₂₅": {"valence": 0.0, "conduction": 0.83}, "Si": {"valence": -0.25, "conduction": 0.75}}, "r²SCAN": {"Si₀.₇₅Ge₀.₂₅": {"valence": 0.0, "conduction": 0.57}, "Si": {"valence": -0.24, "conduction": 0.52}}, "G₀W₀ from HSE06, in the bulk crystal, on HSE06's scale, with no like correction to the defect's levels": {"known_error": "G₀W₀'s edges aren't shown to be better than the hybrids'. It has no vertex terms or vibrations, its gap of Si is 1.41 eV, or 26% over the 1.12 measured at room temperature, and a start from r²SCAN made seven crystals' gaps 6 to 15% narrower.", "Si₀.₇₅Ge₀.₂₅": {"valence": -0.55, "conduction": 0.62}, "Si": {"valence": -0.81, "conduction": 0.6}}}, "binding_energy_eV": {"against a free H atom": {"with both in charge −1": {"HSE06": 0.33, "HISS": 0.18, "r²SCAN": 0.47}, "at the valence edge": {"HSE06": 2.0, "HISS": 2.27, "r²SCAN": 1.87}, "at mid-gap": {"HSE06": 1.54, "HISS": 1.69, "r²SCAN": 1.59}, "at the conduction edge": {"HSE06": 1.09, "HISS": 1.1, "r²SCAN": 1.3}}, "against interstitial H, as found at one place 6.8 Å into the Si": {"at the valence edge, where HSE06 gives that the charge +1": {"HSE06": 0.87, "r²SCAN": 0.86}, "at mid-gap, where HSE06 gives that the charge +1": {"HSE06": 0.87, "r²SCAN": 0.86}, "at the conduction edge, where HSE06 gives that the charge −1": {"HSE06": 0.08, "r²SCAN": 0.32}}}, "reaction_energy_at_mid-gap_eV": {"exchanging atoms with H₂ molecules": {"HSE06": 0.72, "HISS": 0.57, "r²SCAN": 0.75}}, "effect on the gap of Si₀.₇₅Ge₀.₂₅": {"bare, it has the charge −1 across the gap, as a fixed charge or an ionised acceptor; with the passivant, it is neutral across the gap": ["HSE06", "HISS", "TASK", "r²SCAN"]}, "lowest_held_charges_as_the_Fermi_level_rises_through_that_gap": {"bare": {"HSE06": ["−1"], "HISS": ["−1"], "TASK": ["−1"], "r²SCAN": ["−1"]}, "passivated": {"HSE06": ["0"], "HISS": ["0"], "TASK": ["0"], "r²SCAN": ["0"]}}, "charge_transition_levels_eV": {"bare": "No deep level was found.", "passivated": {"0/−1, which are never the lowest together in HSE06": {"HSE06": 1.67, "HISS": 2.09, "TASK": 1.67, "r²SCAN": 1.41}, "0/−2": {"HSE06": 1.06, "HISS": 1.39, "TASK": 1.01, "r²SCAN": 0.84}, "−1/−2, which are never the lowest together in HSE06": {"HSE06": 0.45, "HISS": 0.69, "TASK": 0.35, "r²SCAN": 0.26}}}, "agreement_of_the_functionals": {"spread_of_the_binding_energy_at_mid-gap": "0.15 eV, or 10% of HSE06's binding energy", "all_give_the_reaction_with_the_elements_one_sign": true}, "bare_at_mid-gap_in_HSE06": [{"charge": "−1", "net_spin_moment_mu_B": 0, "atoms": [{"atom": "B241", "bonds_angstrom": {"Si190": 2.078, "Si170": 2.079, "Si165": 2.079, "Si185": 2.079}, "bond_angles_degrees": [109.3, 109.3, 109.3, 109.4, 109.7, 109.9], "iao_charge": -0.79}], "new_bonds_angstrom": {"Si165–B241": 2.08, "Si170–B241": 2.08, "Si185–B241": 2.08, "Si190–B241": 2.08}, "largest_move_of_a_host_atom_angstrom": {"within 5 Å": 0.28, "beyond": 0.06}, "included_correction_for_periodic_images_eV": 0.04}], "passivated_in_HSE06": [{"charge": "0", "net_spin_moment_mu_B": 0, "atoms": [{"atom": "B241", "bonds_angstrom": {"H242": 1.334, "Si170": 2.066, "Si190": 2.067, "Si185": 2.068}, "bond_angles_degrees": [102.5, 102.7, 103.1, 115.1, 115.2, 115.5], "iao_charge": -0.6}, {"atom": "H242", "bonds_angstrom": {"B241": 1.334, "Si165": 1.609}, "bond_angles_degrees": [179.3], "iao_charge": -0.03}], "new_bonds_angstrom": {"Si165–H242": 1.61, "Si170–B241": 2.07, "Si185–B241": 2.07, "Si190–B241": 2.07, "B241–H242": 1.33}, "largest_move_of_a_host_atom_angstrom": {"within 5 Å": 0.26, "beyond": 0.05}, "included_correction_for_periodic_images_eV": 0.0, "near_atoms_angstrom": {"B241": [0.17, -0.52, 0.39], "H242": [-0.17, 0.52, -0.39], "Si165": [-0.59, 1.76, -1.31], "Si170": [0.66, -1.97, -0.99], "Si190": [1.76, 0.23, 1.47], "Si185": [-1.55, -0.87, 1.47], "Si155": [-2.4, 0.94, -2.55], "Si156": [1.35, 2.2, -2.55], "Si171": [-1.16, 3.43, 0.23], "Si160": [-1.1, -2.66, -2.45], "Si152": [2.47, -1.47, -2.45], "Si196": [1.29, 2.1, 2.87], "Si173": [3.67, 0.92, 0.22], "Si195": [-2.3, 0.9, 2.88], "Si175": [-3.49, -1.47, 0.22], "Si172": [1.31, -3.9, 0.21], "Si192": [2.51, -1.49, 2.9], "Si200": [-1.12, -2.7, 2.91], "Si150": [1.91, 0.33, -3.87]}}, {"charge": "−1", "net_spin_moment_mu_B": 1, "atoms": [{"atom": "B241", "bonds_angstrom": {"Si185": 2.066, "Si170": 2.07, "Si165": 2.078, "Si190": 2.078}, "bond_angles_degrees": [104.0, 110.3, 110.3, 110.6, 110.6, 110.9], "iao_charge": -0.8}, {"atom": "H242", "bonds_angstrom": {"Si190": 1.65}, "iao_charge": -0.07}], "new_bonds_angstrom": {"Si165–B241": 2.08, "Si170–B241": 2.07, "Si185–B241": 2.07, "Si190–B241": 2.08, "Si190–H242": 1.65}, "largest_move_of_a_host_atom_angstrom": {"within 5 Å": 0.36, "beyond": 0.06}, "hirshfeld_spins": {"H242": 0.17, "Si192": 0.14, "Si173": 0.11, "Si190": 0.1}, "hyperfine_couplings_MHz": [{"atom": "H242", "isotope": "H-1", "isotropic": 517.5, "principal_values": [514.9, 516.6, 521.1]}, {"atom": "Si192", "isotope": "Si-29", "isotropic": -211.6, "principal_values": [-252.9, -191.5, -190.2]}, {"atom": "Si173", "isotope": "Si-29", "isotropic": -138.7, "principal_values": [-164.9, -126.2, -125.0]}, {"atom": "Si196", "isotope": "Si-29", "isotropic": -71.9, "principal_values": [-83.7, -66.1, -65.9]}], "localised_orbitals": [{"eV": 0.77, "spin": "down", "filling": 0.0, "share_on_the_near_atoms": 0.44, "largest_shares": {"H242": 0.16, "Si192": 0.11, "Si173": 0.08, "Si190": 0.06}}], "included_correction_for_periodic_images_eV": 0.04}, {"charge": "−2", "net_spin_moment_mu_B": 0, "atoms": [{"atom": "B241", "bonds_angstrom": {"Si170": 2.054, "Si185": 2.056, "Si190": 2.072, "Si165": 2.073}, "bond_angles_degrees": [96.4, 111.2, 111.6, 111.6, 112.3, 112.9], "iao_charge": -0.83}, {"atom": "H242", "bonds_angstrom": {"Si190": 1.715}, "iao_charge": -0.23}], "new_bonds_angstrom": {"Si165–B241": 2.07, "Si170–B241": 2.05, "Si185–B241": 2.06, "Si190–B241": 2.07, "Si190–H242": 1.71}, "largest_move_of_a_host_atom_angstrom": {"within 5 Å": 0.49, "beyond": 0.09}, "localised_orbitals": [{"eV": 0.31, "spin": "both", "filling": 1.0, "share_on_the_near_atoms": 0.61, "largest_shares": {"Si192": 0.17, "H242": 0.15, "Si190": 0.07, "Si173": 0.04}}], "included_correction_for_periodic_images_eV": 0.17}], "hydrogen's_vibrations_in_r²SCAN": {"charge": "0", "harmonic_modes_of_its_H_with_all_other_atoms_held_per_cm": [372, 377, 1991], "their_zero_point_energy_eV": {"H": 0.17, "D": 0.12}}, "higher_forms_with_the_passivant": {"charge 0": {"r²SCAN": [{"eV_higher": 0.3, "net_spin_moment_mu_B": 0, "new_bonds_angstrom": {"Si165–B241": 2.09, "Si170–B241": 2.09, "Si173–H242": 1.57, "Si185–B241": 2.09, "Si190–B241": 2.02, "Si190–H242": 1.62}, "broken_bonds_angstrom": {"Si173–Si190": 3.18}}, {"eV_higher": 0.53, "net_spin_moment_mu_B": 0, "new_bonds_angstrom": {"Si162–H242": 1.58, "Si165–B241": 2.08, "Si170–B241": 2.08, "Si173–H242": 1.6, "Si185–B241": 2.09, "Si190–B241": 2.07}, "broken_bonds_angstrom": {"Si162–Si173": 3.12}}]}, "charge −1": {"HSE06": [{"eV_higher": 0.04, "net_spin_moment_mu_B": 1, "new_bonds_angstrom": {"Si165–B241": 2.09, "Si170–B241": 2.08, "Si173–H242": 1.67, "Si185–B241": 2.07, "Si190–B241": 2.07}}], "r²SCAN": [{"eV_higher": 0.04, "net_spin_moment_mu_B": 1, "new_bonds_angstrom": {"Si165–B241": 2.09, "Si170–B241": 2.09, "Si173–H242": 1.67, "Si185–B241": 2.07, "Si190–B241": 2.08, "Si190–H242": 1.84}}]}, "charge −2": {"r²SCAN": [{"eV_higher": 0.11, "net_spin_moment_mu_B": 0, "new_bonds_angstrom": {"Si165–B241": 2.08, "Si170–B241": 2.08, "Si173–H242": 1.7, "Si185–B241": 2.06, "Si190–B241": 2.07}}]}}, "run_times": ["r²SCAN relaxation in our DFT code, 22 runs (240 to 241 atoms): 38 to 310 s each on 16 vCPUs (AMD EPYC, Intel Xeon).", "search of the defect's forms with the learned potential PET-MAD, 6 runs (240 to 241 atoms): 125 to 486 s each on 16 vCPUs (AMD EPYC, Intel Xeon).", "r²SCAN single point with a search for lower states in our DFT code, 4 runs (240 to 241 atoms): 111 to 173 s each on 16 vCPUs (AMD EPYC).", "r²SCAN rough single points on the proposed forms in our DFT code, 15 runs (240 to 241 atoms): 56 to 199 s each on 16 vCPUs (AMD EPYC, AMD EPYC 9755, Intel Xeon, Intel Xeon 6975P-C, Intel Xeon Platinum 8488C).", "r²SCAN relaxation in our DFT code, 42 runs (240 to 241 atoms): 10 to 26 s each on one H100.", "relaxations with a learned potential, and not DFT, 14 runs (240 to 241 atoms): 5 to 10 s each on one shared H100.", "r²SCAN single point with a search for lower states in our DFT code, 4 runs (240 to 241 atoms): 12 to 15 s each on one H100.", "HSE06 relaxation in our DFT code (240 atoms): 15 s on one H200.", "HSE06 single point with a search for lower states in our DFT code, 4 runs (240 to 241 atoms): 35 to 42 s each on one H200.", "HSE06 relaxation in our DFT code, 5 runs (240 to 241 atoms): 14 to 33 s each on one H100.", "HSE06 single point with a search for lower states in our DFT code, 4 runs (240 to 241 atoms): 38 to 44 s each on one H100.", "HISS single point with a search for lower states in our DFT code, 4 runs (240 to 241 atoms): 51 to 54 s each on one H100.", "HISS single point with a search for lower states in our DFT code (240 atoms): 59 s on one H200.", "TASK single point with a search for lower states in our DFT code, 4 runs (240 to 241 atoms): 12 to 14 s each on one H100.", "TASK single point with a search for lower states in our DFT code (240 atoms): 140 s on 16 vCPUs (AMD EPYC).", "r²SCAN displacements of hydrogen in our DFT code (241 atoms): 353 s on 16 vCPUs (AMD EPYC 9755).", "HSE06 relaxation in our DFT code, 2 runs (241 atoms): 200 to 261 s each on 16 vCPUs (AMD EPYC).", "HSE06 relaxation in our DFT code, 2 runs (241 atoms): 373 to 400 s each on 32 vCPUs (AMD EPYC)."]}